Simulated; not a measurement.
{"formula": "ZnCoTeO6", "space_group": "P-31c", "property": "infrared spectrum", "method": {"name": "r²SCAN+U (U = 2.3 eV on Co), from the harmonic vibrations at Γ and the Born charges, with those charges from Berry phases, and with the electronic permittivity in HSE06", "program": "dft", "known_error": "In our tests of r²SCAN on 200 measured infrared and Raman lines of 41 crystals, half of the frequencies were within 1.6% and nine in ten within 7%, soft ones worst, but no intensity was compared with a measurement; none of those tests was on a magnet."}, "notes": ["In our tests HSE06's electronic permittivity was 5% below the measured one in MnO, and 7 to 25% below PBEsol+U's in four oxides.", "By symmetry, the optical modes are 3A1g + 8Eg, seen in Raman spectra alone; 5A2u + 9Eu, seen in infrared spectra alone; and 4A1u + 5A2g, seen in neither.", "Only a few kinds of bond are examined in naming a mode's motion, so it may also stretch others.", "The magnetic order has less symmetry than the atoms, and the modes are averaged over its domains, so any splitting that it causes is left out.", "The lines are at their harmonic, transverse frequencies. Stability away from Γ wasn't calculated. Intensities are areas, averaged over directions and for a mole of the formula as it's written. A relative one has the largest as 100, and is null where symmetry forbids the line. Brackets give the direction of the field that is absorbed. Only the main shares of the kinetic energy are given.", "The values leave out spin–orbit coupling.", "The remaining notes are on the crystal's structure and ground state.", "In our tests on oxides, the gap in r²SCAN with a U missed measured ones by 0.5 eV on average, and was about as often too wide as too narrow.", "r²SCAN+U can choose the wrong magnetic order, or give one to a crystal that really has none."], "values": {"infrared_active_lines": 14, "strongest_line_cm-1": 448, "its_intensity_km_per_mol": 2577, "total_intensity_km_per_mol": 6334, "highest_polar_longitudinal_frequency_cm-1": 733, "lines": [{"frequency_cm-1": 75, "symmetry": "Eg", "relative_intensity": null, "raman_active": true, "kinetic_energy": "Te 49%, O 32%, Co 20%"}, {"frequency_cm-1": 135, "symmetry": "Eu (⊥ c)", "relative_intensity": 0, "raman_active": false, "kinetic_energy": "Zn 98%"}, {"frequency_cm-1": 145, "symmetry": "A2g", "relative_intensity": null, "raman_active": false, "kinetic_energy": "Te 72%, O 22%"}, {"frequency_cm-1": 145, "symmetry": "A2u (∥ c)", "relative_intensity": 10, "raman_active": false, "kinetic_energy": "Zn 73%, O 19%"}, {"frequency_cm-1": 156, "symmetry": "Eu (⊥ c)", "relative_intensity": 10, "raman_active": false, "kinetic_energy": "Zn 80%"}, {"frequency_cm-1": 193, "symmetry": "A1u", "relative_intensity": null, "raman_active": false, "kinetic_energy": "Zn 99%"}, {"frequency_cm-1": 203, "symmetry": "A2u (∥ c)", "relative_intensity": 0, "raman_active": false, "kinetic_energy": "Te 49%, Co 34%"}, {"frequency_cm-1": 206, "symmetry": "A2g", "relative_intensity": null, "raman_active": false, "kinetic_energy": "Co 65%, O 20%, Te 15%"}, {"frequency_cm-1": 223, "symmetry": "Eu (⊥ c)", "relative_intensity": 0, "raman_active": false, "kinetic_energy": "O 88%"}, {"frequency_cm-1": 276, "symmetry": "Eg", "relative_intensity": null, "raman_active": true, "kinetic_energy": "O 79%"}, {"frequency_cm-1": 305, "symmetry": "A2u (∥ c)", "relative_intensity": 0, "raman_active": false, "kinetic_energy": "O 80%, Co 17%"}, {"frequency_cm-1": 326, "symmetry": "A2g", "relative_intensity": null, "raman_active": false, "kinetic_energy": "O 91%"}, {"frequency_cm-1": 330, "symmetry": "Eu (⊥ c)", "relative_intensity": 16, "raman_active": false, "kinetic_energy": "O 61%, Te 28%"}, {"frequency_cm-1": 350, "symmetry": "Eg", "relative_intensity": null, "raman_active": true, "kinetic_energy": "O 56%, Te 31%"}, {"frequency_cm-1": 394, "symmetry": "A1u", "relative_intensity": null, "raman_active": false, "kinetic_energy": "O 100%"}, {"frequency_cm-1": 398, "symmetry": "Eu (⊥ c)", "relative_intensity": 0, "raman_active": false, "kinetic_energy": "O 50%, Co 41%"}, {"frequency_cm-1": 412, "symmetry": "Eg", "relative_intensity": null, "raman_active": true, "kinetic_energy": "O 62%, Co 36%"}, {"frequency_cm-1": 420, "symmetry": "A1g", "relative_intensity": null, "raman_active": true, "kinetic_energy": "O 100%"}, {"frequency_cm-1": 448, "symmetry": "Eu (⊥ c)", "relative_intensity": 100, "raman_active": false, "kinetic_energy": "O 87%", "motion": "stretches Co–O"}, {"frequency_cm-1": 463, "symmetry": "Eg", "relative_intensity": null, "raman_active": true, "kinetic_energy": "O 93%", "motion": "stretches Co–O"}, {"frequency_cm-1": 528, "symmetry": "Eg", "relative_intensity": null, "raman_active": true, "kinetic_energy": "O 98%", "motion": "stretches Co–O"}, {"frequency_cm-1": 537, "symmetry": "Eu (⊥ c)", "relative_intensity": 57, "raman_active": false, "kinetic_energy": "O 92%", "motion": "stretches Co–O"}, {"frequency_cm-1": 565, "symmetry": "A2g", "relative_intensity": null, "raman_active": false, "kinetic_energy": "O 91%", "motion": "stretches Co–O and Te–O"}, {"frequency_cm-1": 570, "symmetry": "A2u (∥ c)", "relative_intensity": 10, "raman_active": false, "kinetic_energy": "O 83%, Co 16%", "motion": "stretches Co–O"}, {"frequency_cm-1": 599, "symmetry": "Eg", "relative_intensity": null, "raman_active": true, "kinetic_energy": "O 87%", "motion": "stretches Te–O"}, {"frequency_cm-1": 606, "symmetry": "A1g", "relative_intensity": null, "raman_active": true, "kinetic_energy": "O 100%", "motion": "stretches Co–O"}, {"frequency_cm-1": 610, "symmetry": "A1u", "relative_intensity": null, "raman_active": false, "kinetic_energy": "O 100%", "motion": "stretches Co–O"}, {"frequency_cm-1": 614, "symmetry": "Eu (⊥ c)", "relative_intensity": 10, "raman_active": false, "kinetic_energy": "O 93%", "motion": "stretches Te–O"}, {"frequency_cm-1": 623, "symmetry": "A2u (∥ c)", "relative_intensity": 20, "raman_active": false, "kinetic_energy": "O 78%", "motion": "stretches Te–O"}, {"frequency_cm-1": 675, "symmetry": "Eg", "relative_intensity": null, "raman_active": true, "kinetic_energy": "O 93%", "motion": "stretches Te–O"}, {"frequency_cm-1": 690, "symmetry": "A1u", "relative_intensity": null, "raman_active": false, "kinetic_energy": "O 100%", "motion": "stretches Te–O"}, {"frequency_cm-1": 695, "symmetry": "Eu (⊥ c)", "relative_intensity": 13, "raman_active": false, "kinetic_energy": "O 94%", "motion": "stretches Te–O"}, {"frequency_cm-1": 697, "symmetry": "A1g", "relative_intensity": null, "raman_active": true, "kinetic_energy": "O 100%", "motion": "stretches Te–O"}, {"frequency_cm-1": 699, "symmetry": "A2g", "relative_intensity": null, "raman_active": false, "kinetic_energy": "O 76%", "motion": "stretches Co–O and Te–O"}]}, "structure": {"cell": {"a": 4.941, "c": 8.939}, "sites": [["Zn", "2b", 0, 0, 0], ["Co", "2c", "1/3", "2/3", 0.25], ["Te", "2d", "2/3", "1/3", 0.25], ["O", "12i", 0.0088, 0.3588, 0.135]], "relaxed_in": "r²SCAN+U (U = 2.3 eV on Co)", "starting_structure": "a calculated one from the Alexandria database"}, "ground_state": {"method": "r²SCAN+U", "program": "dft", "energy_above_hull_meV_per_atom": 60, "magnetic_order": "antiferromagnetic"}, "notes_on_the_results": {"notes": ["The Born charges, as means over directions and each element's atoms, are 2.94 for Zn, 3.29 for Co, 5.00 for Te and −1.87 for O. A line's dipole needn't follow from the mean Born charges, since their principal values run from 1.97 to 3.95 for Co, from 2.60 to 6.19 for Te and from −3.02 to −0.87 for O."]}, "run_times": {"this_property": ["r²SCAN+U finite-difference Γ-point phonons with their ground state (36 atoms, 60 k-points, spin-polarised): 44 min on 16 vCPUs (AMD EPYC).", "r²SCAN+U single point with Berry-phase polarisation, 28 runs (36 atoms, 200 k-points, spin-polarised): 67 s to 3.6 min each on 16 vCPUs (AMD EPYC), summing to 86 min.", "HSE06 single point (36 atoms, 24 k-points, spin-polarised): 20 min on 16 vCPUs (AMD EPYC).", "HSE06 DFPT permittivity and Born charges with their ground state (36 atoms, 24 k-points, further k-points of its own for the field's response, spin-polarised): 12 min on 32 vCPUs (AMD EPYC).", "Together these used 46 vCPU-hours."]}}